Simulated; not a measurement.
{"formula": "K2VO(P2O7)", "space_group": "P4bm", "property": "phonon spectrum", "method": {"name": "harmonic phonons by finite displacements in r²SCAN+U", "program": "Our DFT code for the forces and phonopy 4.13 for the interpolation, with our own scripts for the force constants and sums", "known_error": "In our tests of r²SCAN, 11 of 136 crystals with a measured structure had an imaginary mode, and in 7 crystals whose lowest mode was at 20i to 73i cm⁻¹, VASP's lay within 9 cm⁻¹ of it."}, "notes": ["The force constants are from frozen waves at 6 distinct wavevectors, on a superlattice that is at least 10 Å across. One further wave was calculated apart, and the interpolation doesn't use it.", "The LO–TO splitting is from Born charges and ε∞ found by perturbation theory in our DFT code with PBEsol+U, on the crystal as relaxed in PBEsol+U, with a U of 2.4 eV on V, so the longitudinal modes and the highest frequency are less sure than the rest.", "The optical frequencies at Γ are without the shift of the longitudinal modes.", "The zone's boundary is listed only where a wave doubles the cell.", "The dispersion's lines are in the reciprocal axes of the conventional cell, and run from Γ up to the wave that doubles the primitive cell. A point with * is interpolated, which is least sure for the lowest branches, and can make a real mode imaginary. At ζ = 0 the longitudinal modes have their shift for that direction. A mode with * that lies below the lowest calculated one may be the interpolation's own error.", "A negative frequency is an imaginary one.", "Wavevectors q are in the reciprocal axes of the conventional cell.", "The remaining notes are on the crystal's structure and ground state.", "r²SCAN+U can choose the wrong magnetic order, or give one to a crystal that really has none.", "A U can give moments to a compound with one d electron that really has none, as it does the metal SrVO₃, and VO₂, whose ions really pair."], "caution": "Some of these results are doubtful; see the notes after them.", "values": {"has_imaginary_modes": true, "most_imaginary_frequency_cm-1": -52, "most_imaginary_at": "q = (1/3, 1/3, 0)", "highest_frequency_cm-1": 1270, "optical_frequencies_at_gamma_cm-1": [71, 78, 78, 81, 101, 101, 113, 114, 115, 115, 124, 131, 132, 132, 137, 139, 139, 140, 145, 162, 162, 166, 173, 173, 203, 207, 207, 222, 223, 249, 250, 250, 284, 298, 316, 316, 340, 340, 379, 379, 381, 410, 428, 428, 464, 485, 499, 507, 513, 513, 519, 573, 573, 584, 584, 615, 620, 689, 698, 895, 895, 1019, 1019, 1021, 1032, 1032, 1040, 1040, 1046, 1071, 1166, 1196, 1196, 1207, 1226], "highest_longitudinal_frequency_at_gamma_cm-1": 1267, "frequencies_at_zone_boundary_cm-1": {"A": [-12, -12, 57, 57, 75, 75, 87, 87, 98, 98, 121, 121, 122, 122, 129, 129, 136, 136, 137, 137, 142, 142, 147, 147, 189, 189, 195, 195, 216, 216, 221, 221, 222, 222, 304, 304, 304, 304, 320, 320, 337, 337, 388, 388, 426, 426, 450, 450, 495, 495, 501, 501, 548, 548, 550, 550, 577, 577, 632, 632, 698, 698, 900, 900, 1022, 1022, 1028, 1028, 1034, 1034, 1049, 1049, 1113, 1113, 1220, 1220, 1232, 1232], "M": [25, 25, 67, 67, 75, 75, 80, 80, 94, 94, 111, 111, 116, 116, 129, 129, 142, 142, 147, 147, 148, 148, 160, 160, 181, 181, 205, 205, 221, 221, 221, 221, 225, 225, 303, 303, 304, 304, 320, 320, 335, 335, 400, 400, 424, 424, 445, 445, 500, 500, 506, 506, 549, 549, 558, 558, 571, 571, 631, 631, 698, 698, 910, 910, 1020, 1020, 1029, 1029, 1034, 1034, 1059, 1059, 1138, 1138, 1208, 1208, 1212, 1212], "R": [33, 33, 61, 61, 78, 78, 93, 93, 102, 102, 112, 112, 118, 118, 123, 123, 130, 130, 144, 144, 148, 148, 151, 151, 167, 167, 191, 191, 210, 210, 226, 226, 243, 243, 271, 271, 302, 302, 334, 334, 356, 356, 372, 372, 428, 428, 453, 453, 493, 493, 514, 514, 531, 531, 558, 558, 578, 578, 629, 629, 696, 696, 898, 898, 1024, 1024, 1028, 1028, 1029, 1029, 1047, 1047, 1116, 1116, 1207, 1207, 1244, 1244], "X": [38, 38, 53, 53, 72, 72, 90, 90, 95, 95, 110, 110, 124, 124, 128, 128, 136, 136, 147, 147, 154, 154, 160, 160, 170, 170, 192, 192, 213, 213, 228, 228, 244, 244, 273, 273, 302, 302, 337, 337, 357, 357, 372, 372, 425, 425, 451, 451, 492, 492, 526, 526, 542, 542, 559, 559, 578, 578, 625, 625, 695, 695, 911, 911, 1020, 1020, 1029, 1029, 1030, 1030, 1059, 1059, 1146, 1146, 1200, 1200, 1217, 1217], "Z": [50, 50, 70, 79, 79, 81, 89, 93, 93, 95, 96, 106, 106, 121, 127, 127, 130, 132, 137, 143, 143, 151, 151, 166, 170, 171, 171, 188, 211, 211, 216, 223, 246, 251, 251, 284, 297, 318, 318, 340, 340, 378, 378, 382, 412, 434, 434, 469, 487, 501, 506, 510, 510, 517, 573, 573, 578, 578, 616, 630, 696, 697, 890, 890, 1018, 1022, 1030, 1030, 1032, 1038, 1038, 1040, 1072, 1153, 1206, 1206, 1218, 1270]}, "dispersion_cm-1": {"(ζ, 0, 0)": {"ζ = 0": [0, 0, 0, 71, 78, 81, 86, 101, 102, 113, 114, 115, 116, 124, 131, 132, 133, 137, 139, 140, 143, 145, 162, 164, 166, 173, 174, 203, 207, 207, 222, 223, 249, 250, 251, 284, 298, 316, 316, 341, 341, 379, 381, 405, 410, 428, 457, 464, 485, 499, 507, 513, 519, 539, 573, 576, 584, 584, 615, 620, 689, 698, 895, 928, 1019, 1019, 1021, 1032, 1033, 1040, 1046, 1071, 1126, 1166, 1196, 1198, 1207, 1226], "ζ = 1/4*": [26, 36, 55, 66, 70, 72, 87, 88, 94, 96, 109, 112, 122, 126, 127, 132, 137, 139, 143, 144, 147, 156, 159, 163, 169, 175, 186, 196, 203, 213, 221, 226, 237, 252, 265, 279, 298, 318, 323, 328, 354, 373, 381, 381, 420, 427, 452, 459, 487, 497, 518, 519, 528, 537, 570, 572, 576, 581, 620, 624, 691, 698, 900, 923, 1019, 1020, 1022, 1030, 1032, 1037, 1051, 1067, 1133, 1159, 1199, 1199, 1209, 1224], "ζ = 1/2": [38, 38, 53, 53, 72, 72, 90, 90, 95, 95, 110, 110, 124, 124, 128, 128, 136, 136, 147, 147, 154, 154, 160, 160, 170, 170, 192, 192, 213, 213, 228, 228, 244, 244, 273, 273, 302, 302, 337, 337, 357, 357, 372, 372, 425, 425, 451, 451, 492, 492, 526, 526, 542, 542, 559, 559, 578, 578, 625, 625, 695, 695, 911, 911, 1020, 1020, 1029, 1029, 1030, 1030, 1059, 1059, 1146, 1146, 1200, 1200, 1217, 1217]}, "(ζ, ζ, 0)": {"ζ = 0": [0, 0, 0, 71, 78, 81, 86, 101, 102, 113, 114, 115, 116, 124, 131, 132, 133, 137, 139, 140, 143, 145, 162, 164, 166, 173, 174, 203, 207, 207, 222, 223, 249, 250, 251, 284, 298, 316, 316, 341, 341, 379, 381, 405, 410, 428, 457, 464, 485, 499, 507, 513, 519, 539, 573, 576, 584, 584, 615, 620, 689, 698, 895, 928, 1019, 1019, 1021, 1032, 1033, 1040, 1046, 1071, 1126, 1166, 1196, 1198, 1207, 1226], "ζ = 1/4*": [-48, 38, 53, 75, 76, 79, 81, 88, 95, 101, 110, 117, 117, 127, 128, 133, 138, 139, 144, 144, 149, 158, 158, 164, 171, 173, 190, 197, 204, 216, 222, 223, 237, 259, 259, 273, 301, 317, 326, 342, 345, 354, 378, 401, 419, 426, 451, 455, 489, 499, 501, 528, 534, 537, 563, 570, 574, 579, 625, 626, 693, 699, 902, 919, 1019, 1021, 1025, 1029, 1031, 1037, 1054, 1064, 1134, 1153, 1201, 1203, 1210, 1222], "ζ = 7/24*": [-53, 44, 57, 70, 76, 80, 82, 87, 97, 99, 106, 113, 117, 127, 128, 136, 139, 140, 144, 145, 149, 157, 162, 165, 169, 173, 192, 198, 208, 216, 222, 224, 235, 250, 265, 279, 302, 318, 323, 341, 347, 350, 379, 401, 421, 425, 449, 453, 490, 499, 502, 531, 532, 540, 560, 569, 573, 577, 626, 628, 694, 699, 904, 917, 1020, 1021, 1027, 1029, 1031, 1037, 1055, 1063, 1136, 1150, 1202, 1204, 1210, 1220], "ζ = 1/2": [25, 25, 67, 67, 75, 75, 80, 80, 94, 94, 111, 111, 116, 116, 129, 129, 142, 142, 147, 147, 148, 148, 160, 160, 181, 181, 205, 205, 221, 221, 221, 221, 225, 225, 303, 303, 304, 304, 320, 320, 335, 335, 400, 400, 424, 424, 445, 445, 500, 500, 506, 506, 549, 549, 558, 558, 571, 571, 631, 631, 698, 698, 910, 910, 1020, 1020, 1029, 1029, 1034, 1034, 1059, 1059, 1138, 1138, 1208, 1208, 1212, 1212]}, "(0, 0, ζ)": {"ζ = 0": [0, 0, 0, 71, 78, 78, 81, 101, 101, 113, 114, 115, 115, 124, 131, 132, 132, 137, 139, 139, 140, 162, 162, 166, 170, 173, 173, 207, 207, 217, 222, 223, 250, 250, 253, 284, 298, 316, 316, 341, 341, 379, 379, 381, 410, 428, 428, 464, 485, 500, 507, 513, 513, 519, 573, 573, 584, 584, 615, 629, 694, 698, 895, 895, 1019, 1019, 1029, 1032, 1032, 1040, 1040, 1046, 1071, 1166, 1196, 1196, 1207, 1267], "ζ = 1/4*": [37, 37, 60, 70, 75, 75, 81, 98, 98, 105, 106, 112, 112, 126, 130, 130, 130, 133, 136, 140, 140, 157, 157, 166, 167, 172, 172, 206, 209, 209, 219, 223, 249, 250, 250, 284, 297, 317, 317, 340, 340, 379, 379, 382, 411, 431, 431, 467, 486, 501, 506, 511, 511, 518, 573, 573, 580, 580, 616, 629, 695, 697, 892, 892, 1019, 1021, 1031, 1031, 1031, 1039, 1039, 1043, 1071, 1159, 1201, 1201, 1212, 1268], "ζ = 1/2": [50, 50, 70, 79, 79, 81, 89, 93, 93, 95, 96, 106, 106, 121, 127, 127, 130, 132, 137, 143, 143, 151, 151, 166, 170, 171, 171, 188, 211, 211, 216, 223, 246, 251, 251, 284, 297, 318, 318, 340, 340, 378, 378, 382, 412, 434, 434, 469, 487, 501, 506, 510, 510, 517, 573, 573, 578, 578, 616, 630, 696, 697, 890, 890, 1018, 1022, 1030, 1030, 1032, 1038, 1038, 1040, 1072, 1153, 1206, 1206, 1218, 1270]}}, "density_of_states": {"bin_width_cm-1": 100, "percent_of_modes": [11, 24, 11, 10, 8, 10, 5, 0, 1, 1, 11, 2, 5], "percent_imaginary": 0.8}, "mean_frequency_cm-1": null, "zero_point_energy_meV_per_atom": null, "vibrational_entropy_J_per_K_mol_atoms": null, "isochoric_heat_capacity_J_per_K_mol_atoms": null}, "structure": {"cell": {"a": 8.323, "c": 5.365}, "sites": [["K", "4c", 0.1716, 0.6716, 0], ["V", "2a", 0, 0, 0.473], ["P", "4c", 0.3717, 0.8717, 0.4839], ["O", "2a", 0, 0, 0.7693], ["O", "2b", 0.5, 0, 0.3721], ["O", "4c", 0.3738, 0.8738, 0.7611], ["O", "8d", 0.0757, 0.2138, 0.3619]], "relaxed_in": "r²SCAN+U (U = 1 eV on V)", "starting_structure": "a measured one from the Crystallography Open Database"}, "ground_state": {"method": "r²SCAN+U", "program": "our DFT code", "energy_above_hull_meV_per_atom": 2, "magnetic_order": "antiferromagnetic"}, "notes_on_the_results": {"notes": ["There are imaginary modes at 2 of the 7 wavevectors that were calculated. The lowest calculated mode is 52i cm⁻¹ at q = (1/3, 1/3, 0). It has 82% of its kinetic energy on O, and moves the atoms mostly perpendicular to c. O moves furthest. So the crystal would distort at 0 K, unless zero-point motion prevents it. Heat can make such a structure stable, which harmonic phonons can't show.", "The sums over the modes don't count as values, since they need every mode to be real. With every imaginary mode, which is 0.8% of all, taken as a real one of the same size, the sums over the zone give a mean frequency of 448 cm⁻¹, a zero-point energy of 83.3 meV per atom, and at 298 K an entropy of 20.6 and a heat capacity of 17.2 J/(K·mol of atoms). The lowest gap in the spectrum runs from 469 to 485 cm⁻¹.", "The forces are those of its calculated antiferromagnetic order at 0 K."]}, "run_times": {"this_property": ["Our DFT code, r²SCAN+U single point, 146 runs (spin-polarised): from 19 s (26 atoms, 54 k-points) to 2.0 min (78 atoms, 18 k-points) on 16 vCPUs (AMD EPYC), summing to 2.8 h.", "Our DFT code, PBEsol+U single point, 2 runs (26 atoms, 24 k-points, spin-polarised): 18 s each on 4 vCPUs (AMD EPYC).", "Our DFT code, PBEsol+U single point (26 atoms, 175 k-points, spin-polarised): 24 s on 16 vCPUs (AMD EPYC).", "Our DFT code, PBEsol+U search for the lowest filling of the orbitals (26 atoms, 8 k-points, spin-polarised, light settings): 12 s on 4 vCPUs (AMD EPYC).", "Our DFT code, PBEsol+U relaxation (26 atoms, 24 k-points, spin-polarised, 7 steps): 25 s on 16 vCPUs (AMD EPYC).", "Our DFT code, PBEsol+U single point with band energies, 2 runs (26 atoms, 175 k-points, spin-polarised): 26 s (bands at 12 k-points) and 37 s (bands at 43 k-points) on 16 vCPUs (AMD EPYC).", "Our DFT code, PBEsol+U DFPT permittivity and Born charges with their ground state (26 atoms, 54 k-points, further k-points of its own for the field's response, spin-polarised): 48 s on 16 vCPUs (AMD EPYC).", "phonopy, phonon spectrum and thermal properties from given force constants (26 atoms): 4 s on 4 vCPUs (AMD EPYC).", "phonopy, phonon density of states from given force constants (26 atoms): 2 s on 4 vCPUs (AMD EPYC).", "phonopy, phonon dispersion from given force constants (26 atoms): 2 s on 4 vCPUs (AMD EPYC).", "Together these used 45 vCPU-hours."]}}